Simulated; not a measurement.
{"material": "amorphous SiO₂/largely crystalline HfO₂ with an oxide layer of 75% V and 25% Be", "family": "dipole layers between amorphous silica and largely crystalline hafnia", "design": {"dopant": "Be", "codopant": "V", "share": 75}, "added_cations_1e14_per_cm2": {"Be": 1.81, "V": 5.44}, "method": "Learned potentials made this structure. NEP89 quenched the two films, and PET-MAD relaxed them, and then, with every mass set to 25 u, melted the middle of the stack at 5000 K, held it at 3200 K for 4.5 ps, cooled it to 1400 K in 9 ps and then to 100 K, and relaxed it. r²SCAN at 500 eV (PAW, Γ point, dipole correction) then relaxed it for up to 12 steps, towards 0.12 eV/Å. Atoms tagged 0 stayed where the potentials put them, and those tagged 2 moved as one body. The undoped stacks' and crystalline oxides' values were calculated beforehand in the DFT code, with the same PAW files. A threshold shift is the vacuum step of a blank, which is the same stack with a layer of HfO₂, less this stack's.", "check_against_measurements": "This method missed its check: for six elements, differences between mean shifts were 0.32 V off, where 0.25 was allowed and predicting no change gives 0.44. That supports a large change's direction, and not its size. The other quantities are unchecked. No measured shift was compared for Be. No measured shift was compared for V.", "limits": "There is no silicon channel, gate metal or fixed charge, and the layer was put at the interface by hand. The potentials have no explicit long-range electrostatics. PET-MAD's energies favour large dipoles more than r²SCAN's do, so it probably exaggerates differences between layers. The slab's free faces can set its gap. The melt's height is fixed by an assumed volume for each oxide, which the added thickness mostly repeats.", "note": "This is one small glass. Its step scatters from glass to glass by 0.6 to 1.2 V, depending on the layer, so only the mean of many is a prediction. A state's shares are as the DFT code divides it among the atoms, and another division would give other shares.", "zero_of_the_shifts": "The blank only adds HfO₂ to HfO₂, which should shift nothing, yet its vacuum step lies 0.26 ± 0.05 V from that of the stack with no layer, for an unknown cause. So the zero of these shifts is unsure by about that much, and those from the blank were mostly more negative than the measured ones.", "threshold_shift_of_all_cells_V": {"mean": 0.0, "standard_error": 0.072, "cells": 127, "mean_from_the_stack_with_no_layer": 0.265}, "r2SCAN": {"vacuum_step_hafnia_less_silica_eV": -2.625, "slab_gap_eV": 0.74, "highest_filled_state_shares": {"O": 0.94, "Si": 0.04, "Hf": 0.0, "Be": 0.02, "V": 0.0}, "lowest_empty_state_shares": {"O": 0.26, "Si": 0.0, "Hf": 0.03, "Be": 0.0, "V": 0.71}, "threshold_shift_V": 1.857, "largest_force_left_eV_per_angstrom": 0.094, "dopants": {"Be": {"effective_coordination_number": 2.81, "oxygen_bond_angstrom": 1.521, "share_of_its_oxygens_on_Si": 0.67, "share_of_its_oxygens_on_Hf": 0.17}, "V": {"effective_coordination_number": 3.86, "oxygen_bond_angstrom": 1.721, "share_of_its_oxygens_on_Si": 0.14, "share_of_its_oxygens_on_Hf": 0.68}}, "Si_O_Si_bridges": 43, "oxygens_on_one_Si": 10, "O_O_bonds": 0}, "structure_from_the_learned_potentials": {"cell_angstrom": [10.5, 10.5, 30.0], "elements": "O Si Si O O Si Si O O Si O O O O O O Si Si O O O O O Si O O O O O Si O O Si Si Si O O O O O Si O Si O O Si O Si O O O O O O Si Si Si O Si O Si O O O O O Si Si Si O O O O O Hf O O O O O Hf O Hf O Hf O O O O Hf O O O O O Hf O Hf Hf O Hf O O Hf Hf O O O O Hf O O Hf O O Hf Hf O Hf Hf O Hf Hf O O O Hf O O O O Hf O Hf O O Hf Hf O O O O O O O O Be O O V Be V O V V O V O V O O O O O O O O O O", "tags": "1000100101101101111100110000111110100111001011001001100111001011001001112222122121212212112222211222212112121122122112121111112121122112221111111111111111111111111111111", "positions_angstrom": [[1.847, 2.992, 11.047], [0.858, 0.258, 6.846], [0.683, 7.931, 6.498], [0.767, 7.976, 8.128], [1.74, 9.897, 15.886], [5.648, 7.048, 6.752], [1.409, 3.101, 6.911], [4.295, 6.15, 12.585], [6.904, 7.275, 5.7], [4.997, 1.529, 10.858], [10.466, 9.307, 12.391], [8.52, 2.298, 8.373], [4.762, 2.649, 12.032], [5.227, 0.134, 11.675], [2.857, 6.079, 8.218], [2.131, 10.394, 13.191], [2.704, 6.392, 12.302], [4.131, 2.635, 13.523], [8.847, 7.523, 11.478], [1.851, 9.192, 10.545], [10.346, 3.455, 6.652], [1.143, 9.414, 5.964], [10.152, 5.543, 14.692], [9.267, 9.066, 11.337], [4.306, 6.373, 6.096], [8.108, 4.556, 7.152], [7.948, 8.412, 7.785], [8.141, 2.042, 5.9], [7.911, 9.905, 11.713], [7.629, 2.589, 9.73], [9.315, 4.981, 11.681], [2.342, 6.052, 10.765], [5.461, 6.666, 11.584], [8.178, 8.204, 6.164], [6.362, 9.536, 11.341], [1.36, 10.481, 8.368], [1.685, 6.778, 5.97], [3.732, 1.581, 9.842], [6.351, 9.29, 9.754], [2.324, 7.904, 12.663], [8.206, 0.493, 6.454], [6.148, 6.028, 7.9], [9.174, 3.482, 12.31], [6.993, 0.261, 7.548], [1.843, 5.422, 13.252], [1.584, 9.25, 12.183], [1.627, 2.932, 8.498], [8.802, 3.104, 6.977], [9.882, 9.374, 9.859], [5.395, 8.51, 7.482], [6.852, 3.969, 9.403], [8.518, 2.61, 11.082], [4.784, 6.55, 10.101], [9.749, 0.4, 6.968], [2.838, 5.842, 6.624], [2.698, 2.87, 9.745], [8.339, 6.075, 11.054], [6.833, 5.819, 11.636], [6.639, 9.308, 8.217], [1.596, 1.596, 6.278], [1.25, 5.756, 14.71], [2.412, 4.269, 6.338], [5.857, 8.172, 12.024], [6.383, 1.609, 10.017], [9.667, 7.594, 5.974], [8.064, 9.692, 5.459], [3.468, 5.697, 9.65], [0.899, 9.18, 9.219], [7.376, 5.182, 8.469], [8.356, 6.04, 9.423], [0.044, 2.96, 12.886], [3.751, 4.116, 9.578], [4.599, 6.483, 22.73], [4.269, 8.232, 24.541], [3.12, 9.983, 24.115], [7.078, 4.733, 24.494], [8.242, 3.579, 13.671], [9.522, 8.236, 24.538], [7.121, 9.986, 22.535], [3.409, 4.592, 20.743], [0.457, 1.233, 23.008], [6.048, 5.064, 20.898], [5.714, 4.732, 23.016], [0.645, 8.135, 20.792], [3.124, 2.982, 24.112], [1.826, 4.738, 24.491], [8.532, 8.804, 17.574], [7.126, 6.477, 22.533], [8.945, 3.277, 19.69], [2.027, 10.052, 20.36], [4.597, 2.983, 22.722], [4.595, 9.986, 22.73], [9.848, 6.486, 22.725], [1.824, 1.233, 24.481], [9.521, 4.738, 24.541], [9.96, 8.346, 19.193], [3.063, 8.254, 20.384], [8.377, 6.483, 24.118], [5.712, 1.235, 23.02], [9.519, 1.229, 24.536], [8.375, 2.984, 24.123], [3.184, 1.337, 20.566], [1.871, 2.987, 22.528], [2.113, 3.034, 20.465], [2.331, 6.282, 20.337], [7.127, 2.984, 22.537], [0.855, 2.753, 18.838], [9.847, 2.987, 22.733], [0.099, 1.015, 14.629], [9.796, 1.545, 19.409], [9.841, 9.983, 22.72], [7.08, 8.233, 24.487], [8.842, 4.34, 15.377], [1.871, 9.98, 22.528], [1.876, 6.483, 22.528], [4.674, 1.355, 19.097], [4.966, 4.538, 19.286], [4.266, 1.238, 24.54], [7.293, 6.654, 20.484], [3.123, 6.482, 24.116], [2.068, 1.974, 16.098], [1.85, 3.564, 17.179], [10.107, 4.689, 19.038], [6.586, 2.974, 15.847], [0.713, 4.711, 20.885], [3.487, 10.122, 18.831], [0.462, 4.737, 23.014], [5.856, 7.79, 17.204], [1.828, 8.235, 24.485], [5.729, 0.696, 20.825], [0.392, 10.17, 19.091], [8.375, 9.982, 24.117], [7.077, 1.237, 24.496], [4.488, 8.373, 18.873], [0.653, 1.334, 20.945], [4.268, 4.729, 24.535], [0.461, 8.237, 23.01], [5.709, 8.234, 23.016], [3.402, 3.124, 18.596], [9.148, 6.384, 19.518], [6.768, 5.766, 18.652], [5.865, 8.182, 20.672], [6.316, 10.056, 18.719], [3.292, 8.057, 17.168], [8.566, 0.93, 17.811], [4.53, 3.874, 14.437], [1.466, 2.852, 12.458], [6.998, 0.032, 15.805], [1.558, 5.342, 18.659], [1.801, 8.311, 16.47], [5.371, 4.033, 15.624], [1.65, 0.856, 14.707], [5.93, 2.839, 19.103], [7.079, 10.065, 20.649], [5.874, 1.409, 15.689], [7.538, 5.785, 15.908], [7.584, 10.14, 17.43], [1.528, 7.319, 15.09], [6.328, 6.193, 17.048], [2.033, 4.885, 15.792], [4.07, 6.41, 19.108], [8.32, 0.629, 20.504], [4.882, 1.222, 16.993], [0.617, 7.834, 17.639], [2.531, 2.363, 13.556], [8.226, 8.598, 20.32], [4.889, 1.319, 14.298], [10.065, 4.028, 17.021], [5.078, 5.006, 16.85]]}, "structure_after_r2SCAN": {"cell_angstrom": [10.5, 10.5, 30.0], "elements": "O Si Si O O Si Si O O Si O O O O O O Si Si O O O O O Si O O O O O Si O O Si Si Si O O O O O Si O Si O O Si O Si O O O O O O Si Si Si O Si O Si O O O O O Si Si Si O O O O O Hf O O O O O Hf O Hf O Hf O O O O Hf O O O O O Hf O Hf Hf O Hf O O Hf Hf O O O O Hf O O Hf O O Hf Hf O Hf Hf O Hf Hf O O O Hf O O O O Hf O Hf O O Hf Hf O O O O O O O O Be O O V Be V O V V O V O V O O O O O O O O O O", "tags": "1000100101101101111100110000111110100111001011001001100111001011001001112222122121212212112222211222212112121122122112121111112121122112221111111111111111111111111111111", "positions_angstrom": [[1.878, 2.926, 11.064], [0.858, 0.258, 6.846], [0.683, 7.931, 6.498], [0.767, 7.976, 8.128], [1.63, 9.589, 15.89], [5.648, 7.048, 6.752], [1.409, 3.101, 6.911], [4.265, 6.065, 12.599], [6.904, 7.275, 5.7], [4.971, 1.448, 10.822], [10.46, 9.254, 12.395], [8.52, 2.298, 8.373], [4.715, 2.507, 12.047], [5.216, 0.056, 11.633], [2.857, 6.079, 8.218], [2.208, 10.144, 13.217], [2.665, 6.198, 12.298], [4.056, 2.4, 13.515], [8.868, 7.454, 11.51], [1.86, 9.114, 10.546], [10.346, 3.455, 6.652], [1.143, 9.414, 5.964], [10.134, 5.277, 14.692], [9.258, 9.004, 11.341], [4.306, 6.373, 6.096], [8.108, 4.556, 7.152], [7.948, 8.412, 7.785], [8.141, 2.042, 5.9], [7.895, 9.822, 11.745], [7.596, 2.567, 9.701], [9.249, 4.894, 11.733], [2.327, 5.887, 10.758], [5.426, 6.601, 11.594], [8.178, 8.204, 6.164], [6.354, 9.457, 11.34], [1.36, 10.481, 8.368], [1.685, 6.778, 5.97], [3.702, 1.506, 9.816], [6.385, 9.226, 9.759], [2.158, 7.673, 12.649], [8.206, 0.493, 6.454], [6.148, 6.028, 7.9], [9.12, 3.368, 12.292], [6.993, 0.261, 7.548], [1.881, 5.15, 13.252], [1.559, 9.082, 12.167], [1.627, 2.932, 8.498], [8.802, 3.104, 6.977], [9.883, 9.35, 9.88], [5.395, 8.51, 7.482], [6.852, 3.969, 9.403], [8.486, 2.525, 11.052], [4.754, 6.494, 10.115], [9.749, 0.4, 6.968], [2.838, 5.842, 6.624], [2.694, 2.818, 9.734], [8.321, 6.02, 11.076], [6.809, 5.775, 11.65], [6.639, 9.308, 8.217], [1.596, 1.596, 6.278], [1.245, 5.444, 14.7], [2.412, 4.269, 6.338], [5.815, 8.108, 12.032], [6.343, 1.591, 9.979], [9.667, 7.594, 5.974], [8.064, 9.692, 5.459], [3.463, 5.624, 9.626], [0.899, 9.18, 9.219], [7.376, 5.182, 8.469], [8.354, 6.013, 9.449], [-0.005, 2.848, 12.875], [3.771, 4.047, 9.55], [4.414, 5.972, 22.742], [4.084, 7.721, 24.553], [2.935, 9.472, 24.127], [6.892, 4.222, 24.506], [8.168, 3.373, 13.653], [9.337, 7.725, 24.55], [6.935, 9.475, 22.547], [3.225, 4.113, 20.769], [0.271, 0.722, 23.02], [5.873, 4.581, 20.918], [5.528, 4.221, 23.028], [0.466, 7.624, 20.779], [2.938, 2.471, 24.124], [1.64, 4.227, 24.503], [8.367, 8.297, 17.546], [6.941, 5.966, 22.545], [8.754, 2.779, 19.659], [1.845, 9.567, 20.373], [4.411, 2.472, 22.734], [4.41, 9.475, 22.742], [9.662, 5.975, 22.737], [1.639, 0.722, 24.493], [9.336, 4.227, 24.553], [9.805, 7.838, 19.143], [2.904, 7.784, 20.428], [8.191, 5.972, 24.13], [5.526, 0.724, 23.032], [9.334, 0.718, 24.548], [8.189, 2.473, 24.135], [3.005, 0.86, 20.589], [1.686, 2.476, 22.54], [1.933, 2.548, 20.472], [2.161, 5.817, 20.362], [6.941, 2.472, 22.549], [0.681, 2.276, 18.827], [9.662, 2.476, 22.745], [0.089, 0.775, 14.525], [9.626, 1.055, 19.394], [9.656, 9.472, 22.732], [6.895, 7.722, 24.499], [8.834, 4.062, 15.339], [1.686, 9.469, 22.54], [1.69, 5.972, 22.54], [4.486, 0.887, 19.096], [4.795, 4.072, 19.303], [4.08, 0.726, 24.552], [7.125, 6.17, 20.512], [2.938, 5.971, 24.128], [2.042, 1.654, 16.086], [1.702, 3.203, 17.186], [9.927, 4.197, 19.061], [6.425, 2.48, 15.884], [0.516, 4.191, 20.894], [3.295, 9.647, 18.874], [0.277, 4.226, 23.026], [5.719, 7.325, 17.271], [1.642, 7.724, 24.497], [5.555, 0.185, 20.828], [0.201, 9.673, 19.12], [8.189, 9.471, 24.129], [6.892, 0.726, 24.508], [4.314, 7.909, 18.9], [0.465, 0.849, 20.95], [4.082, 4.218, 24.547], [0.275, 7.726, 23.022], [5.524, 7.723, 23.028], [3.222, 2.675, 18.627], [8.986, 5.899, 19.549], [6.62, 5.289, 18.7], [5.707, 7.686, 20.726], [6.157, 9.572, 18.74], [3.179, 7.688, 17.181], [8.397, 0.423, 17.816], [4.483, 3.606, 14.459], [1.424, 2.732, 12.446], [6.791, -0.473, 15.816], [1.369, 4.918, 18.692], [1.703, 8.002, 16.455], [5.288, 3.607, 15.672], [1.632, 0.592, 14.668], [5.744, 2.357, 19.149], [6.924, 9.58, 20.665], [5.701, 0.945, 15.695], [7.452, 5.372, 15.997], [7.408, 9.634, 17.422], [1.527, 7.006, 15.072], [6.197, 5.74, 17.097], [1.944, 4.535, 15.811], [3.886, 5.944, 19.131], [8.158, 0.151, 20.558], [4.692, 0.752, 16.998], [0.498, 7.457, 17.581], [2.45, 2.136, 13.541], [8.04, 8.144, 20.24], [4.733, 1.027, 14.288], [9.99, 3.628, 17.003], [4.958, 4.537, 16.912]]}, "run_times": ["melt and quench of 2 cells with the learned potential PET-MAD, 64 runs (169 atoms): 3,076 to 5,686 s each on 4 vCPUs (AMD EPYC, Intel Xeon).", "r²SCAN relaxation, 127 runs (169 atoms): 107 to 1,197 s each on 16 vCPUs (AMD EPYC, Intel Xeon).", "HSE06 single point, 4 runs (169 atoms): 589 to 665 s each on 16 vCPUs (AMD EPYC)."]}